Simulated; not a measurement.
{"formula": "LaYTe3", "space_group": "Cmcm", "property": "point defect", "of": {"defect": "I on Te's site", "site": ["Te", "4c", 0, 0.9134, 0.25]}, "method": {"name": "r²SCAN+rVV10 supercell at one k-point, searched from several starting structures in PBEsol, corrected for its size, and set against HSE06's band edges", "program": "VASP 6.6.1, with our DFT code for the band edges and the permittivity, and pydefect 0.10.1 for the correction"}, "notes": ["Charges from +1 to −1 were calculated, in a supercell of 50 atoms whose images lie 10.9 Å apart. There, at one mean-value k-point, away from Γ, VASP relaxed eleven defect structures with PBEsol, and then, with r²SCAN+rVV10, the best at each charge that the defect held. A relaxation stops, often at its first step in the second functional, once it is predicted to gain under 4 meV more in the first or 8 meV in the second, and that gain is counted. One that runs out of steps may have up to 50 meV left. The size correction (after Kumagai and Oba) uses a static permittivity of 17 to 20 by axis. Of two sites it is on the one that is lowest at a charge of +1, by 0.03 eV in PBEsol. Its other charges were started only there, and on another site its levels may differ.", "Only the nearest neighbours are listed, so longer bonds may be left out.", "The remaining notes are on the crystal's structure and ground state.", "With spin–orbit coupling a gap in r²SCAN+rVV10 is usually too narrow, so it needn't be nearer the real one than the gap without."], "caution": "Some of these results are doubtful; see the notes after them.", "structure": {"cell": {"a": 4.362, "b": 14.216, "c": 10.85}, "sites": [["La", "4c", 0, 0.25, 0.25], ["Y", "4a", 0, 0, 0], ["Te", "4c", 0, 0.9134, 0.25], ["Te", "8f", 0, 0.3549, 0.562]], "relaxed_in": "r²SCAN+rVV10", "starting_structure": "a calculated one from the Alexandria database"}, "values": {"host_band_gap_eV": 0.57, "stable_charges": [1, 0], "transition_levels": [{"charges": "+1/0", "above_valence_band_eV": 0.55, "below_conduction_band_eV": 0.02, "kind": "shallow donor"}], "formation_energy_with_fermi_level_at_valence_band_top_eV": {"+1": -0.53, "0": 0.02}, "formation_energy_with_fermi_level_in_mid_gap_eV": -0.24, "growth_for_these_energies": {"favours_the_defect": "most", "chemical_potentials_from_elements_at_0_K_eV": {"I": -1.65, "Te": -1.73}, "in_equilibrium_with": ["solid Y₂Te₃ from the Materials Project", "solid La₃YTe₆ (structure by analogy)", "solid LaI₃ from the Materials Project", "solid Y₃Te₄ (structure by analogy)"]}}, "ground_state": {"method": "r²SCAN+rVV10", "program": "our DFT code", "energy_above_hull_meV_per_atom": 5, "magnetic_order": "none"}, "notes_on_the_results": {"notes": ["Aligned by the mean electrostatic potential, HSE06's valence-band top lies 0.19 eV below r²SCAN+rVV10's, and its conduction-band bottom 0.07 eV above r²SCAN+rVV10's, whose gap is 0.31 eV with the supercell's settings. These values leave out spin–orbit coupling, which narrows the ground state's gap by 0.17 eV. Unless it is said below, a deep level stays put while those edges move, so its depth changes by that edge's shift.", "The level (+1/0) is shallow: no deeper state of its electron was found by a search that began in PBEsol, and a hydrogen-like model with a calculated band mass of 0.58 free-electron masses binds it by roughly 0.022 eV.", "At a charge of +1, it has 2 Y at 3.08 Å and 2 La at 3.29 Å, where Te had 2 Y at 2.98 Å and 2 La at 3.19 Å.", "These energies put the crystal 5 meV per atom above its competing phases of other formulas, which is within the functional's error, so it is taken as level with them, which narrows the chemical potentials' range or fixes them.", "Much of the conduction-band bottom lies on La, whose 4f levels r²SCAN+rVV10 misplaces, so the defect's levels are less sure than usual. At a charge of −1 the extra electrons spread widely from each of the search's usual starting structures that settled in PBEsol, whose conduction band lies too low. So four distorted starting structures were relaxed again at a k-point where that band lies 0.50 eV higher. None gave a settled structure with those electrons localised in the gap. A DX centre isn't ruled out.", "I₂ is taken as no richer than at 1000 K and 1 bar, and all else is at 0 K. With the Fermi level less than 0.53 eV above the valence-band top its energy is below zero, so it would form until it had pushed the Fermi level back.", "The remaining notes are on the crystal's structure and ground state.", "In r²SCAN+rVV10, a gap as narrow as this crystal's is often half the real one, or less."], "on_the_method": {"known_error": "Twenty donors' levels were 0.15 eV from measured ones on average, but the seven deeper than 0.1 eV were 0.4 off and the worst 1.4; formation energies were 0.5 eV off for Schottky and Frenkel pairs, nearly all in halides, and a like calculation of neutral oxygen vacancies was 0.8 eV off."}}, "run_times": {"this_property": ["Our DFT code, r²SCAN single point, 2 runs (10 atoms): 12 s (48 k-points) and 18 s (108 k-points) on 4 vCPUs (AMD EPYC).", "Our DFT code, r²SCAN single point with band energies (10 atoms, 80 k-points, bands at 102 k-points): 14 s on 16 vCPUs (AMD EPYC).", "Our DFT code, r²SCAN single point with band energies (10 atoms, 80 k-points, bands at 19 k-points): 16 s on 4 vCPUs (AMD EPYC).", "Our DFT code, HSE06 single point with band energies (10 atoms, 48 k-points, bands at 1 k-point): 4.0 min on 16 vCPUs (AMD EPYC).", "Our DFT code, r²SCAN single point with band energies (10 atoms, 81 k-points, bands at 4 k-points): 12 s on 4 vCPUs (AMD EPYC).", "Our DFT code, r²SCAN DFPT Γ-point phonons, permittivity and Born charges with their ground state (10 atoms, 108 k-points, further k-points of its own for the field's response): 1.9 min on 16 vCPUs (AMD EPYC).", "pydefect, finite-size charge corrections, 10 runs: 2 to 3 s each on 4 vCPUs (AMD EPYC), summing to 24 s.", "Its runs, timed or not, include those on the perfect crystal, and any on an element, but not those behind its hull of competing phases."]}}